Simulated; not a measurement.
{"formula": "RbHgPuS3", "space_group": "Cmcm", "property": "magnetic ground state among collinear orders", "method": {"name": "r²SCAN+rVV10", "program": "dft", "known_error": "On compounds of Ce, Yb and the actinides in our tests, it told rightly whether a magnet has a net moment or is an antiferromagnet in 29 of 41, and gave moments to 30 of 43 that have no magnetic order."}, "notes": ["The moments are spins alone, and a site's is that within a sphere whose radius is about 0.4 of its atom's shortest bond.", "A label such as S1 counts that element's sites, in the structure's order.", "The values with spin–orbit coupling rest on a further run, with no atom moved and the spins started along c. All the others leave it out. A small change in an actinide's spin doesn't show that the coupling matters little.", "A partly filled 5f shell has several states in r²SCAN, and a calculation can end in one that is up to 0.1 eV per atom above the lowest, with another gap and another ranking of the magnetic orders.", "The moments on plutonium are the spins alone, without the orbital moment, which opposes the spin and is usually as large or larger. The real moments on plutonium, and their order, may be quite different, or they may vanish. With five 5f electrons plutonium's real moment is about 1 μB at most, and with six it is zero, so a larger spin here doesn't mean a larger real moment.", "r²SCAN puts the filled 5f levels of plutonium too high and the empty ones too low, so the real gap may be much wider than r²SCAN's."], "caution": "Some of these results are doubtful; see the notes after them.", "values": {"magnetic_order": "ferromagnetic", "kind_of_order_is_decided_in_this_method": false, "net_moment_μB_per_formula_unit": 5.0, "magnetisation_T": 0.36, "site_moments_μB": {"Pu": 4.77, "S1": -0.03, "S2": -0.05}, "with_spin_orbit": {"sizes_of_spin_moments_μB": {"Pu": 4.6}, "net_spin_moment_μB_per_formula_unit": 4.86}, "without_it_on_the_same_k_points": {"sizes_of_spin_moments_μB": {"Pu": 4.77}, "net_spin_moment_μB_per_formula_unit": 5.0}, "list_of_orders": [{"order": "parallel spins", "energy_meV_per_magnetic_atom": 0}, {"order": "spins opposed in none of the Pu–Pu pairs at 4.18 Å, none at 5.40 Å and all at 7.56 Å", "energy_meV_per_magnetic_atom": 0.1}, {"order": "spins opposed in none of the Pu–Pu pairs at 4.18 Å, half at 5.40 Å and none at 7.56 Å", "energy_meV_per_magnetic_atom": 3.9}, {"order": "spins opposed in none of the Pu–Pu pairs at 4.18 Å, half at 5.40 Å and all at 7.56 Å", "energy_meV_per_magnetic_atom": 3.9}, {"order": "spins opposed in none of the Pu–Pu pairs at 4.18 Å, all at 5.40 Å and all at 7.56 Å", "energy_meV_per_magnetic_atom": 7.4}]}, "structure": {"cell": {"a": 4.182, "b": 14.535, "c": 10.798}, "sites": [["Rb", "4c", 0, 0.2619, 0.25], ["Hg", "4c", 0, 0.5522, 0.25], ["Pu", "4a", 0, 0, 0], ["S", "4c", 0, 0.9383, 0.25], ["S", "8f", 0, 0.3734, 0.545]], "relaxed_in": "r²SCAN+rVV10", "starting_structure": "a calculated one from the Alexandria database"}, "ground_state": {"method": "r²SCAN+rVV10", "program": "dft", "energy_above_hull_meV_per_atom": 14}, "notes_on_the_results": {"notes": ["By their coarse meshes of k-points, the list's energies can be several meV off.", "The magnetic order is undecided, since the lowest states are too close to rank with confidence. One of them has opposed spins and no net moment, and the values are for another. The pairs that S bridges at over 140° are Pu–S–Pu at 5.40 Å (143°).", "This is the lowest state found from nine collinear starts. The list's distances and energies, per Pu, are from rougher runs with fewer k-points, on the structure relaxed from parallel spins. With the full k-points, and relaxed only where that promised a gain, the best other state lies 0.1 meV per Pu higher. In the rougher runs, an opposed order at +3.9 meV per Pu has a gap in r²SCAN+rVV10 that is 0.14 eV wider than parallel spins'. The list leaves out further states, from +7.5 up."]}}